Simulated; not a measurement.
{"formula": "Fe3GaGe2", "space_group": "P6/mmm", "property": "Bader charges", "method": {"name": "r²SCAN, with Bader's analysis of the density", "program": "our DFT code", "known_error": "In our tests on over 100 crystals, our DFT code's and VASP's mean charges of an element differed by 0.01 e in the median, and by about 0.3 e at most, in perchlorates, where our DFT code's match a calculation with all the electrons."}, "notes": ["A Bader charge is not an oxidation state: in a salt it's usually smaller, and in an alloy it also counts how the atoms share the space.", "Our own script averages the atoms' charges, and gives any maximum of the density on a bond between two like atoms of a non-metal or metalloid to those atoms.", "Electrons between the atoms, as in an electride, count as an atom's unless the density has a maximum there.", "The remaining notes are on the crystal's structure and ground state.", "r²SCAN puts the magnetic metals Cr, Fe and Co too low in energy beside many of their compounds, so one that has been made can seem unstable, most of all where that element is among its competing phases.", "r²SCAN can give a metal moments that are too large, or that the real one lacks, and can choose the wrong order."], "structure": {"cell": {"a": 4.986, "c": 4.05}, "sites": [["Fe", "3f", 0.5, 0, 0], ["Ga", "1a", 0, 0, 0], ["Ge", "2d", "1/3", "2/3", 0.5]], "relaxed_in": "r²SCAN", "starting_structure": "a calculated one, made by putting other elements into a structure from the Materials Project or the Crystallography Open Database and relaxing it with the learned potential PET-OMat"}, "values": {"mean_charges_e": {"Fe": 0.07, "Ga": 0.14, "Ge": -0.17}, "mean_basin_volumes_Å3": {"Fe": 11.7, "Ga": 17.3, "Ge": 17.3}}, "ground_state": {"method": "r²SCAN", "program": "our DFT code", "energy_above_hull_meV_per_atom": 1, "magnetic_order": "antiferromagnetic"}, "run_times": {"this_property": ["Our DFT code, r²SCAN single point with Bader charges (12 atoms, 600 k-points, spin-polarised): 15 s on 16 vCPUs (AMD EPYC)."]}}